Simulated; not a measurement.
{"formula": "KCdAu3(CN)6", "space_group": "P312", "property": "lattice thermal conductivity", "of": {"temperature_K": 300}, "method": {"name": "the phonons' Boltzmann equation with three-phonon, four-phonon and isotope scattering, and wave-like tunnelling between branches, on forces from r²SCAN", "program": "The DFT code, phono3py 4.13 and FourPhonon 1.3, with our own scripts for the force constants", "known_error": "In our tests near 300 K, some in PBEsol, crystals that were too anharmonic for this method or had imaginary modes came out at 0.3 to 4 times the measured value."}, "notes": ["Wavevectors q are in the reciprocal axes of the conventional cell.", "The values leave out spin–orbit coupling.", "The remaining notes are on the crystal's structure and ground state.", "The gap in r²SCAN is typically 20 to 30% too narrow, by our tests.", "With spin–orbit coupling a gap in r²SCAN is usually too narrow, so it needn't be nearer the real one than the gap without."], "caution": "Some of these results are doubtful; see the notes after them.", "values": {"conductivity_W_per_m_K": null}, "structure": {"cell": {"a": 6.833, "c": 8.27}, "sites": [["K", "1a", 0, 0, 0], ["Cd", "1c", "1/3", "2/3", 0], ["Au", "3k", 0.8296, 0.1704, 0.5], ["C", "6l", 0.3366, 0.0257, 0.2921], ["N", "6l", 0.0633, 0.392, 0.1707]], "relaxed_in": "r²SCAN", "starting_structure": "a measured one from the Crystallography Open Database"}, "ground_state": {"method": "r²SCAN", "program": "dft", "energy_above_hull_meV_per_atom": 248, "magnetic_order": "none"}, "notes_on_the_results": {"notes": ["The conductivity isn't settled, since the calculation gives its phonons a mean width of 29.0% of their frequencies, counting none as over 100%, which is too wide for the method, whose limit is 8%. That width may be the method's error, since the crystal has stiff bonds, with phonons up to 2230 cm⁻¹, and where such bonds swing, as in a molecular ion, this method can overstate four-phonon scattering. Without four-phonon scattering, whose calculated rates are unsure once they are so high, the mean width would be 3.2%. The fitted force constants give no imaginary phonon.", "The solution itself came to 0.76 W/(m K), as a mean over directions. That and the figures below may be far off, and count as no values. In our tests, crystals that were too anharmonic mostly came out at 0.4 to 0.9 times their measured conductivities, but CuI at 4 times. The force constants were fitted to the forces in 82 randomly displaced supercells, with Born charges found by perturbation theory with r²SCAN.", "By direction, the solution came to 0.43 W/(m K) in the plane of a and b, and 1.41 along c.", "The heat capacity is 1.63 MJ/(m³ K). In displacements as large as classical thermal motion's, the cubic forces are 17% of the harmonic ones. The strongest bonds set that figure, which says little of a loosely held atom. Over all the modes, most of which carry little heat, the phonons' widths are on average 29.0% of their frequencies, and would be 3.2% without four-phonon scattering. Four-phonon collisions make 63% of the scattering of those that carry the heat.", "Half of the heat is carried by phonons below 32 cm⁻¹, and nine tenths below 194, in a spectrum that reaches 2230 and whose widest gap runs from 514 to 2194. Half is carried by free paths of over 1.8 nm, in modes that hold 2.2% of the heat capacity. Half is carried by phonons that are faster than 1.5 km/s, and half by those that live longer than 1.2 ps. These medians follow whichever modes still carry the heat, so more scattering can raise them. Those figures are of the mean over directions. In the worst one, half of the heat is carried by modes that hold 0.77% of the heat capacity, and the carriers' velocities have a median component that way of 0.84 km/s, and their lifetimes a median of 2.1 ps. In the best, those are 1.9%, 1.4 km/s and 0.95 ps.", "By frequency, in steps of 50 cm⁻¹ from zero, the shares of the heat are 57, 25, 4, 3, 1, 0, 0, 0, 1 and 7%, with 1% above 500. By branch, counted from the lowest at each wavevector, the first 6 carry 21, 22, 6, 2, 1 and 2%, and the other 45 together 45%.", "These are the 8 modes with the largest shares of the heat on this mesh of 343 wavevectors, each with its number of equivalent wavevectors, its frequency, speed and lifetime, and their joint share: branch 2 at q = (1/7, 0, 0), ×6, 15 cm⁻¹, 1.7 km/s, 11 ps, 6.2%; branch 2 at q = (1/7, 0, 1/7), ×12, 16 cm⁻¹, 2.1 km/s, 4.3 ps, 5.8%; branch 1 at q = (1/7, 0, 1/7), ×12, 10 cm⁻¹, 1.2 km/s, 9.3 ps, 3.8%; branch 3 at q = (1/7, 0, 0), ×6, 18 cm⁻¹, 1.9 km/s, 4.7 ps, 3.2%; branch 1 at q = (2/7, 0, 1/7), ×12, 18 cm⁻¹, 1.7 km/s, 3.8 ps, 2.6%; branch 1 at q = (1/7, 0, 2/7), ×12, 18 cm⁻¹, 1.5 km/s, 4.0 ps, 2.2%; branch 1 at q = (1/7, 0, 0), ×6, 6 cm⁻¹, 0.74 km/s, 19 ps, 2.0%; branch 2 at q = (0, 0, 1/7), ×2, 12 cm⁻¹, 2.1 km/s, 9.9 ps, 1.9%. The modes nearest Γ also stand for the longer waves that the mesh misses, so their shares, and those of the lowest frequencies, depend on the mesh. The four-phonon rates are sampled at random, so the lifetime and share of a mode that is scattered mostly that way can be far off.", "It would be 79% higher without four-phonon scattering, the same with one isotope of each element, and the same by relaxation times, which treat every collision as resisting the flow. Tunnelling between modes gives 70% of it, or 0.54 W/(m K), which is left out of the shares of the heat above. Our own correction for the longest sound waves, which phono3py's mesh samples poorly, gives 3% of the conductivity. In grains of 100 nm, whose walls scatter every phonon, it is 0.75 W/(m K), or 99% as much. That includes 0.54 W/(m K) of tunnelling, which was calculated again with the walls' scattering added to the modes' widths. Of the heat in those grains, tunnelling aside, half is carried below 36 cm⁻¹ and nine tenths below 205, and the lowest three branches carry 48%. With tunnelling, the conductivity within such a grain is 0.42 W/(m K) along a, 0.42 along b and 1.40 along c. Tunnelling isn't calculated again for the mean values without four-phonon scattering and with one isotope of each element, but is held at 0.54 W/(m K).", "By the fitted force constants, the lowest optical mode at Γ is 35 cm⁻¹, moving the atoms mostly perpendicular to c, with 84% of its kinetic energy on Au; and the lowest mode of the waves that double the cell, at M, is 20 cm⁻¹, moving the atoms mostly perpendicular to c, with 56% of its kinetic energy on Au, 17% on Cd and 11% on N. Under 40 cm⁻¹ the fit can be off by tens of cm⁻¹, and can hide a weak instability. A mode can be low because its atoms are heavy, so these shares needn't show which atom is held most loosely.", "At 300 K its phonons are strongly damped. Heat then also shifts their frequencies, which is left out, and can change the value by a third or more. The widths and the four-phonon share may be too high, and the conductivity too low, since the crystal has stiff bonds, with phonons up to 2230 cm⁻¹, and where such bonds swing, as in a molecular ion, this method can overstate four-phonon scattering.", "A separate calculation of its harmonic spectrum, by frozen waves, found no imaginary mode at its own wavevectors."]}, "run_times": {"this_property": ["Drawing of randomly displaced supercells: 2 s on 4 vCPUs (Intel Xeon).", "r²SCAN single point, 70 runs: from 7 s (51 atoms, 2×2×2 k-mesh) to 26 s (85 atoms, 2×2×2 k-mesh) on 16 vCPUs, summing to 14 min.", "r²SCAN single point, 16 runs: from 12 s (51 atoms, 2 k-points) to 24 s (68 atoms, 2 k-points) on 4 vCPUs, summing to 5.2 min.", "r²SCAN DFPT permittivity and Born charges with their ground state (17 atoms, 4×4×4 k-mesh, 180-point k-mesh for the density and further k-points of its own for the field's response): 68 s on 16 vCPUs (Intel Xeon).", "phono3py and FourPhonon, phonon Boltzmann transport with three-phonon scattering and randomly sampled four-phonon processes, after a fit of force constants to given forces (17 atoms, 343 three-phonon q-points): 2.7 min on 16 vCPUs (AMD EPYC).", "Together these used 5.0 vCPU-hours."]}}